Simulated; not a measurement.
{"subject": "Segregation of Ti in place of Al to the (211) twin boundary of CuAl2 (θ phase)", "series": ["Guests in place of Al at the (211) twin boundary of CuAl2 (θ phase), in which the guest changes", "Ti in place of Al at the grain boundaries of CuAl2 (θ phase), in which the boundary changes"], "method": "Plane-wave PAW r²SCAN, at a cutoff of 450 eV, with no spin–orbit coupling, zero-point energy or entropy. The periodic cell has 144 sites and one guest for every 0.74 nm² of the boundary, 8.4 Å from its images. Its size is fixed, and its second boundary, whose atoms are held, is 14.1 Å away. The learned potential PET-MAD proposed forms at the boundary from 71 starts. r²SCAN relaxed 8 of those forms, mostly the likeliest to be lowest. The perfect crystal, in a cell of 96 sites, was searched likewise. Throughout, the perfect crystal included, the guest replaces one Al atom. It may prefer another sort of site, which isn't compared here. A guest beside a vacancy wasn't tried, and a large one may lie lower there. Relaxations ran to 0.015 eV/Å, looser than the program's default, on 5 k-points with a Gaussian smearing of 0.25 eV. Each energy is a single point on 27 k-points, at a smearing of 0.15 eV, with a search for lower electronic states, extrapolated to no smearing. In those the program solves a few k-points and interpolates to the rest, which isn't its default, and the search's trials take a coarser mesh. The other cells' meshes are about as dense. The other methods are such single points on r²SCAN's lowest structures, scaled to their own volume of CuAl2: PBEsol (360 eV, lengths × 1.0011) and RPBE (360 eV, lengths × 1.0199). Neighbours are an element's atoms up to 1.25 times as far as its nearest. A Bader charge is left out where the program warned that the basins are ill-defined. A segregation energy is a form's energy less that of the guest's lowest form in the perfect crystal, so a negative one means that the boundary binds it. Whether the guest would dissolve or precipitate isn't tested.", "known_errors": "In our tests on 6 cases in conducting compounds, twice the area moved the lowest segregation energy by 0.03 eV on average (3% of the mean size, and at most 0.05 eV), and the change in the work of separation by 0.02 eV on average (2% of the mean size, and at most 0.03 eV). Harder searches on other potentials found a form over 0.05 eV lower, in the bulk or at the boundary, in 1 of 20 random cases, and on the faces in 1 of 20. The wider cells were of NiAl, RuAl and TiN, the searches were in those, ZrN and TaN, and neither had a silicide or an antisite.", "lab_check": "Too few measurements could be compared to pass or fail our segregation energies in conducting compounds. Against the only one, a loosely measured free energy in NiAl, r²SCAN bound the guest too strongly, by 438% of the measured size.", "clean_boundary": {"method": "r²SCAN", "crystal": "θ phase", "disorientation_deg": 68.16, "energy_J_m2": 0.283, "excess_volume_A": -0.0, "work_of_separation_J_m2": 2.2, "roomiest_hole_radius_A": 2.11, "roomiest_hole_radius_in_the_bulk_A": 1.85, "repeat_in_coincidence_cells": 1, "found_by": "A search of 873 trials on interatomic potentials, ranked by the learned PET-MAD, varied the grains' slide, the boundary's number of atoms and its repeat, at the crystal's composition. r²SCAN relaxed the lowest candidates, and this is the lowest of those that ended soundly, or the simplest that ties with it."}, "in_the_perfect_crystal": [{"form": "in place of Al", "r²SCAN": {"site_without_the_guest": {"neighbours": "4 Cu at a mean 2.56 Å and 11 Al at a mean 3.04 Å", "Voronoi_volume_A3": 15.6}, "guest_to_neighbours_A": {"Cu": [2.66, 2.66, 2.67, 2.67], "Al": [2.69, 2.89, 2.89, 2.96, 2.96, 2.97, 2.97, 3.11, 3.11, 3.29, 3.29]}, "guest_Voronoi_volume_A3": 15.9, "largest_move_of_the_host_A": 0.15, "guest_Bader_charge_e": 1.14, "guest_Hirshfeld_moment_muB": 0.0}, "PBEsol": {"guest_Hirshfeld_moment_muB": 0.0}, "RPBE": {"guest_Hirshfeld_moment_muB": 0.0}}], "at_the_boundary": [{"form": "in place of Al, 1.1 Å from the plane", "such_places_per_nm2": 2.71, "r²SCAN": {"site_without_the_guest": {"neighbours": "5 Cu at a mean 2.59 Å and 9 Al at a mean 3.00 Å", "Voronoi_volume_A3": 15.3}, "guest_off_that_site_A": 0.41, "guest_to_neighbours_A": {"Cu": [2.64, 2.72, 2.78, 2.81, 2.88, 3.03, 3.09], "Al": [2.66, 2.82, 2.83, 2.84, 2.89, 2.89, 2.99]}, "guest_Voronoi_volume_A3": 15.6, "largest_move_of_the_host_A": 0.24, "guest_Bader_charge_e": 1.21, "guest_Hirshfeld_moment_muB": 0.0, "segregation_energy_eV": -0.57}, "PBEsol": {"guest_Hirshfeld_moment_muB": 0.0}, "RPBE": {"guest_Hirshfeld_moment_muB": 0.0}}, {"form": "in place of Al, 1.0 Å from the plane", "such_places_per_nm2": 2.71, "r²SCAN": {"site_without_the_guest": {"neighbours": "3 Cu at a mean 2.50 Å and 10 Al at a mean 3.01 Å", "Voronoi_volume_A3": 16.0}, "guest_to_neighbours_A": {"Cu": [2.59, 2.64, 2.65, 3.18], "Al": [2.67, 2.74, 2.86, 2.94, 2.96, 2.97, 3.1, 3.16, 3.17, 3.2, 3.25]}, "guest_Voronoi_volume_A3": 16.2, "largest_move_of_the_host_A": 0.14, "guest_Hirshfeld_moment_muB": 0.0, "segregation_energy_eV": -0.31}}, {"form": "in place of Al, 1.5 Å from the plane", "such_places_per_nm2": 2.71, "r²SCAN": {"site_without_the_guest": {"neighbours": "4 Cu at a mean 2.63 Å and 10 Al at a mean 2.96 Å", "Voronoi_volume_A3": 15.4}, "guest_to_neighbours_A": {"Cu": [2.67, 2.73, 2.74, 2.78], "Al": [2.7, 2.71, 2.77, 2.83, 2.9, 3.04, 3.1, 3.11, 3.18, 3.26]}, "guest_Voronoi_volume_A3": 15.9, "largest_move_of_the_host_A": 0.31, "guest_Bader_charge_e": 1.03, "guest_Hirshfeld_moment_muB": 0.0, "segregation_energy_eV": -0.29}}, {"form": "in place of Al, 1.3 Å from the plane", "such_places_per_nm2": 2.71, "r²SCAN": {"site_without_the_guest": {"neighbours": "4 Cu at a mean 2.52 Å and 10 Al at a mean 3.02 Å", "Voronoi_volume_A3": 15.5}, "guest_off_that_site_A": 0.57, "guest_to_neighbours_A": {"Al": [2.63, 2.71, 2.81, 2.83, 2.92, 2.98, 3.03, 3.14], "Cu": [2.64, 2.71, 2.76, 2.86]}, "guest_Voronoi_volume_A3": 16.3, "largest_move_of_the_host_A": 0.27, "guest_Bader_charge_e": 1.13, "guest_Hirshfeld_moment_muB": 0.0, "segregation_energy_eV": -0.16}}, {"form": "in place of Al, 3.3 Å from the plane", "such_places_per_nm2": 2.71, "r²SCAN": {"site_without_the_guest": {"neighbours": "4 Cu at a mean 2.58 Å and 11 Al at a mean 3.05 Å", "Voronoi_volume_A3": 15.7}, "guest_off_that_site_A": 0.51, "guest_to_neighbours_A": {"Al": [2.7, 2.79, 2.85, 2.94, 2.94, 2.95, 3.02, 3.07, 3.1], "Cu": [2.74, 2.79, 2.79, 2.82, 3.43]}, "guest_Voronoi_volume_A3": 16.7, "largest_move_of_the_host_A": 0.44, "guest_Bader_charge_e": 1.13, "guest_Hirshfeld_moment_muB": 0.0, "segregation_energy_eV": -0.14}}, {"form": "in place of Al, 3.3 Å from the plane", "such_places_per_nm2": 2.71, "r²SCAN": {"site_without_the_guest": {"neighbours": "4 Cu at a mean 2.56 Å and 11 Al at a mean 3.03 Å", "Voronoi_volume_A3": 15.5}, "guest_to_neighbours_A": {"Cu": [2.64, 2.66, 2.67, 2.68], "Al": [2.74, 2.83, 2.84, 2.96, 2.98, 2.99, 3.02, 3.05, 3.11, 3.12, 3.25]}, "guest_Voronoi_volume_A3": 15.7, "largest_move_of_the_host_A": 0.14, "guest_Hirshfeld_moment_muB": 0.0, "segregation_energy_eV": -0.12}}, {"form": "in place of Al, 1.4 Å from the plane (the roomiest site)", "such_places_per_nm2": 2.71, "r²SCAN": {"site_without_the_guest": {"neighbours": "3 Cu at a mean 2.57 Å and 10 Al at a mean 3.00 Å", "Voronoi_volume_A3": 16.5}, "guest_to_neighbours_A": {"Cu": [2.58, 2.67, 2.68], "Al": [2.79, 2.8, 2.84, 2.9, 2.91, 2.98, 2.98, 3.0, 3.21, 3.23, 3.32]}, "guest_Voronoi_volume_A3": 16.5, "largest_move_of_the_host_A": 0.15, "guest_Hirshfeld_moment_muB": 0.0, "segregation_energy_eV": 0.0}}, {"form": "in place of Al, 1.0 Å from the plane (the tightest site)", "such_places_per_nm2": 2.71, "r²SCAN": {"site_without_the_guest": {"neighbours": "3 Cu at a mean 2.49 Å and 10 Al at a mean 2.94 Å", "Voronoi_volume_A3": 15.2}, "guest_to_neighbours_A": {"Cu": [2.53, 2.6, 2.63], "Al": [2.71, 2.72, 2.75, 2.8, 2.88, 2.88, 2.96, 3.0, 3.05, 3.11]}, "guest_Voronoi_volume_A3": 15.2, "largest_move_of_the_host_A": 0.21, "guest_Bader_charge_e": 1.02, "guest_Hirshfeld_moment_muB": 0.0, "segregation_energy_eV": 0.19}}], "lowest_form": {"segregation_energy_eV": {"r²SCAN": -0.57, "PBEsol": -0.57, "RPBE": -0.54}, "agreement": "The methods agree on the sign. In r²SCAN, PBEsol and RPBE the boundary binds the guest. They span 0.03 eV, or 5% of the largest."}, "cohesion": {"method": "The cell is parted at the weakest cut that was found for the clean boundary (others may be as weak) by 13 Å of vacuum, with a dipole correction, and relaxed. The change in the work of separation is the guest's energy on the faces less that in its lowest form at the boundary (Rice and Wang's measure), so a positive one strengthens it and a negative one embrittles it. This is ideal brittle parting, with no plasticity, and it matters only as far as the guest gathers there. r²SCAN relaxed 6 of the potential's forms on the faces.", "lab_check": "Too few measurements could be compared to pass or fail our changes to cohesion in conducting compounds. r²SCAN had the right sign for 0 of 2 guests that mechanical tests find to strengthen NiAl's boundaries, or for 2 of 2 with the guest left where the cut finds it. No other compound was checked.", "with_the_guest_in_its_lowest_form_on_or_just_under_either_face": {"form": "in place of Al, 3.1 Å beneath the outermost plane of a face that ends in Al and Cu", "r²SCAN": {"site_without_the_guest": {"neighbours": "4 Cu at a mean 2.58 Å and 10 Al at a mean 2.97 Å", "Voronoi_volume_A3": 15.3}, "guest_to_neighbours_A": {"Al": [2.66, 2.84, 2.9, 2.92, 2.94, 2.94, 2.95, 3.04, 3.05, 3.09], "Cu": [2.7, 2.71, 2.73, 2.78]}, "guest_Voronoi_volume_A3": 15.8, "largest_move_of_the_host_A": 0.21, "guest_Bader_charge_e": 1.06, "guest_Hirshfeld_moment_muB": 0.23, "change_in_work_function_eV": 0.04, "segregation_energy_eV": -0.02}, "PBEsol": {"guest_Hirshfeld_moment_muB": 0.0}, "RPBE": {"guest_Hirshfeld_moment_muB": 0.0}, "change_in_work_of_separation_eV_per_guest": {"r²SCAN": 0.55, "PBEsol": 0.54, "RPBE": 0.51}, "at_this_coverage": {"r²SCAN": {"J_m2": 0.12, "percent_of_the_clean_work": 5.4}}, "agreement": "The methods agree on the sign. In r²SCAN, PBEsol and RPBE it raises the work of separation of the boundary. They span 0.04 eV, or 7% of the largest."}, "with_the_guest_left_where_that_cut_finds_it": {"form": "in place of Al, 0.5 Å beneath the outermost plane of a face that ends in Al and Cu, though open to the vacuum", "r²SCAN": {"site_without_the_guest": {"neighbours": "4 Cu at a mean 2.49 Å and 7 Al at a mean 3.07 Å"}, "guest_to_neighbours_A": {"Cu": [2.56, 2.57, 2.61, 2.62], "Al": [2.79, 2.9, 2.97, 3.04, 3.05, 3.13, 3.16]}, "largest_move_of_the_host_A": 0.25, "guest_Bader_charge_e": 1.21, "guest_Hirshfeld_moment_muB": 0.82, "change_in_work_function_eV": -0.01, "segregation_energy_eV": 0.67}, "PBEsol": {"guest_Hirshfeld_moment_muB": 0.0}, "RPBE": {"guest_Hirshfeld_moment_muB": 0.0}, "change_in_work_of_separation_eV_per_guest": {"r²SCAN": 1.24, "PBEsol": 1.17, "RPBE": 1.11}, "at_this_coverage": {"r²SCAN": {"J_m2": 0.27, "percent_of_the_clean_work": 12.2}}, "agreement": "The methods agree on the sign. In r²SCAN, PBEsol and RPBE it raises the work of this parting, which isn't the easiest. They span 0.13 eV, or 10% of the largest."}}, "structure": {"about": "The lowest form at the boundary, relaxed in r²SCAN, in Å, from the guest outwards. The boundary is normal to z.", "cell": [[6.84, -4.802, 0.0], [1.689, 9.603, 0.0], [0.0, 0.0, 28.107]], "atoms": "Ti 0.00 0.00 0.00; Cu 1.27 1.05 -2.06; Al -1.27 0.34 2.32; Cu -1.18 -2.27 -0.90; Cu -0.28 2.59 -0.97; Cu -2.70 -0.67 0.39; Al 2.69 -0.61 -0.62; Al 1.10 -1.24 2.29; Al 1.95 2.07 0.06; Cu -1.15 -2.15 1.54; Al 1.04 -2.69 0.08; Al 0.41 -1.28 -2.56; Al -2.44 1.72 -0.16; Cu -0.31 2.63 1.47; Cu 1.22 1.19 2.57; Al -1.08 1.35 -2.94; Al -2.62 -0.72 -2.15; Al 3.60 0.76 1.87; Cu 2.75 -0.46 -3.18; Cu 0.37 -3.81 -2.00; Cu 0.36 -3.61 2.68; Cu -1.87 4.14 0.36; Al 1.25 3.50 -2.72; Al 2.00 3.58 2.20; Al -3.46 -1.86 2.54; Al -2.62 2.94 2.53; Al -1.12 -2.09 4.10; Al 2.78 -2.93 -2.47; Cu 2.70 -0.31 3.89; Al 3.62 1.87 -2.52; Al 0.39 0.06 4.84; Al 0.53 4.83 -0.27; Al 1.27 1.08 -4.57; Al -0.28 2.70 4.06; Al -1.97 -3.43 -2.97; Al -1.78 4.08 -2.23; Al -1.08 -1.07 -4.83; Al 2.69 -4.02 1.83; Al -2.67 0.57 4.51; Al 1.88 -2.65 4.56; Al -0.37 5.13 2.30; Al 2.70 2.16 4.51; Al 1.82 -5.37 -0.54; Cu -1.10 1.40 -5.49; Cu -2.59 2.87 -4.33; Al 1.88 -1.61 -5.27; Cu -3.45 -1.90 -4.33; Al 0.39 -3.73 -4.54; Al -3.45 0.56 -4.94; Al -0.28 3.75 -4.91; Cu 1.91 -5.25 -3.12; Cu -3.47 -1.77 5.08; Cu -2.60 3.04 5.08; Cu -1.09 1.58 6.24; Cu 0.39 -0.07 -6.68; Cu 1.85 -5.12 3.90; Cu -1.95 -3.37 -5.51; Al 2.74 3.23 -5.28; Al -1.75 6.58 -0.17; Al -0.46 -4.77 4.85; Al 2.75 -0.23 6.44; Al 0.41 -2.37 6.76; Al -1.94 -0.75 6.87; Al -1.81 5.36 4.50; Cu -1.93 -3.22 6.23; Al 1.25 2.43 6.76; Cu 0.41 0.11 7.39; Al -0.46 -2.38 -7.30; Al 0.38 2.41 -7.30; Al 2.73 0.79 -7.18; Al -2.59 5.36 -4.96; Al -1.96 0.26 -7.62; Al -2.61 2.93 -6.88; Al -3.45 -1.85 -6.89; Al -1.10 4.05 6.88; Al -3.44 1.89 7.19; Cu 1.87 -1.55 -7.83; Cu -0.46 -4.85 -6.69; Al 1.90 -5.03 6.45; Al 1.90 -4.01 -7.17; Cu -0.44 -4.70 7.40; Cu 1.92 -1.36 8.56; Cu 2.72 3.26 -7.84; Al -1.07 1.67 8.79; Al -1.12 5.07 -7.61; Al 0.36 -0.06 -9.23; Al 1.94 1.12 9.17; Al -1.92 -3.13 8.78; Al -0.42 -1.00 9.53; Cu 2.76 3.44 8.56; Al -3.42 -0.49 9.13; Cu -3.46 1.79 -8.99; Al -1.12 2.64 -9.52; Al 1.09 -3.68 9.17; Al -1.97 -2.16 -9.53; Al -2.60 6.69 7.19; Al 3.41 -0.54 -9.57; Al 0.42 3.80 9.53; Al 1.86 2.09 -9.97; Cu -1.95 0.32 -10.18; Al 1.02 -2.71 -9.97; Al -2.57 4.31 9.13; Al -0.48 -4.86 -9.23; Cu -3.41 1.98 9.74; Cu -1.91 0.55 10.93; Al 2.57 -5.34 -9.56; Al 1.95 -1.28 11.09; Cu -1.11 5.12 -10.17; Cu -2.62 6.59 -9.00; Al 0.44 1.43 11.38; Cu -0.50 -1.23 -11.41; Al -0.41 -3.37 11.38; Al 1.93 -0.34 -11.74; Cu 0.34 3.57 -11.41; Al -0.46 1.21 -11.92; Al -2.77 -1.78 11.58; Cu -0.39 -0.89 12.08; Al -1.93 3.02 11.58; Cu -2.56 6.78 9.73; Al -3.49 1.90 -11.53; Cu -1.06 5.35 10.94; Al 3.45 0.82 11.86; Al -1.31 -3.59 -11.92; Al -2.83 -0.73 -12.21; Al 1.10 -6.08 11.09; Cu 0.45 3.91 12.08; Al 2.61 -3.98 11.86; Cu 1.86 2.10 -12.52; Cu 1.02 -2.70 -12.52; Al 1.09 -5.15 -11.74; Al -1.99 4.08 -12.21; Cu 1.14 -2.43 13.14; Cu 1.98 2.37 13.14; Al -2.64 6.71 -11.53; Al -1.86 0.70 13.52; Al 1.11 0.11 13.80; Al -1.11 -1.95 -13.95; Cu 3.48 0.73 -13.69; Al -0.27 2.85 -13.95; Al 3.38 -1.69 13.85; Cu 2.64 -4.07 -13.69; Al 0.26 -4.69 13.80; Al -1.02 5.50 13.52; Al 2.53 -6.50 13.85"}, "run_times": ["relaxations with the learned potential PET-MAD, which propose the guest's sites, 3 runs (96 to 144 atoms): 72 to 146 s each on 16 vCPUs (AMD EPYC, Intel Xeon).", "r²SCAN relaxation, 15 runs (96 to 144 atoms): 84 to 2,928 s each on 8 vCPUs (AMD EPYC, Intel Xeon).", "r²SCAN single point, with a search for lower electronic states, in the DFT code (96 atoms): 375 s on 8 vCPUs (AMD EPYC).", "r²SCAN single point, with a search for lower electronic states, in the DFT code (96 atoms): 397 s on 16 vCPUs (Intel Xeon).", "PBEsol stresses of the perfect crystal, for its lattice, in the DFT code (6 atoms): 51 s on 16 vCPUs (AMD EPYC).", "PBEsol single point, with a search for lower electronic states, in the DFT code, 2 runs (96 atoms): 158 to 455 s each on 8 vCPUs (AMD EPYC, Intel Xeon).", "RPBE stresses of the perfect crystal, for its lattice, in the DFT code (6 atoms): 49 s on 16 vCPUs (AMD EPYC).", "RPBE single point, with a search for lower electronic states, in the DFT code, 2 runs (96 atoms): 138 to 198 s each on 8 vCPUs (AMD EPYC, Intel Xeon).", "r²SCAN single point, with a search for lower electronic states, in the DFT code, 12 runs (144 atoms): 33 to 59 s each on one H100.", "PBEsol single point, with a search for lower electronic states, in the DFT code, 4 runs (144 atoms): 21 to 27 s each on one H100.", "PBEsol single point, with a search for lower electronic states, in the DFT code (144 atoms): 15 s on one H200.", "RPBE single point, with a search for lower electronic states, in the DFT code, 4 runs (144 atoms): 27 to 44 s each on one H100.", "RPBE single point, with a search for lower electronic states, in the DFT code (144 atoms): 18 s on one H200.", "r²SCAN relaxation, 6 runs (144 atoms): 17 to 40 s each on one H100.", "r²SCAN single point, with a search for lower electronic states, in the DFT code (144 atoms): 44 s on one H200."]}